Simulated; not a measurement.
{"formula": "NaHg2AcF8", "space_group": "P2/m", "property": "electric field gradients and quadrupole couplings", "method": {"name": "r²SCAN", "program": "dft", "known_error": "These runs use's own PAW data, which differ from the ground state's."}, "notes": ["The gradients are for atoms at rest. Vzz is the tensor's principal value of largest size. A coupling is the size of eQVzz/h, for the isotope's tabulated quadrupole moment Q (Stone, IAEA, INDC(NDS)-0833, 2021). A site's number counts its element's sites in the structure's order.", "Spin–orbit coupling is left out, which can move the gradients at and beside Hg. In our tests it moved some heavy elements' by next to nothing, and Bi's in Bi₂Se₃ by over half.", "We haven't compared a gradient at Hg and Ac with measurement, so the known error doesn't cover it.", "The remaining notes are on the crystal's structure and ground state.", "The gap of a halide in r²SCAN is typically 25 to 35% too narrow, by our tests.", "With spin–orbit coupling a gap in r²SCAN is usually too narrow, so it needn't be nearer the real one than the gap without."], "caution": "Some of these results are doubtful; see the notes after them.", "values": {"sites": {"Na": {"Vzz_1e21_V_per_m2": 1.14, "asymmetry": 0.86, "isotope": "23Na", "quadrupole_coupling_size_MHz": 2.87, "highest_NQR_line_MHz": 1.6}, "Hg": {"Vzz_1e21_V_per_m2": -12.0, "asymmetry": 0.33, "Vzz_axis": "towards a neighbouring F", "isotope": "201Hg", "quadrupole_coupling_size_MHz": 112, "highest_NQR_line_MHz": 57.1}, "Ac": {"Vzz_1e21_V_per_m2": 11.2, "asymmetry": 0.72}, "F1": {"Vzz_1e21_V_per_m2": -3.32, "asymmetry": 0.96}, "F2": {"Vzz_1e21_V_per_m2": -4.74, "asymmetry": 0.95}, "F3": {"Vzz_1e21_V_per_m2": -6.73, "asymmetry": 0.97}, "F4": {"Vzz_1e21_V_per_m2": 5.02, "asymmetry": 0.1}}}, "structure": {"cell": {"a": 5.603, "b": 4.045, "c": 8.225, "beta": 90.66}, "sites": [["Na", "1a", 0, 0, 0], ["Hg", "2n", 0.4706, 0.5, 0.7843], ["Ac", "1c", 0, 0, 0.5], ["F", "2m", 0.2153, 0, 0.7678], ["F", "2m", 0.3045, 0, 0.2844], ["F", "2n", 0.2476, 0.5, 0.0248], ["F", "2n", 0.2538, 0.5, 0.5387]], "relaxed_in": "r²SCAN", "starting_structure": "a calculated one from the Alexandria database"}, "ground_state": {"method": "r²SCAN", "program": "dft", "energy_above_hull_meV_per_atom": 66, "magnetic_order": "none"}, "notes_on_the_results": {"notes": ["Where the asymmetry is near 1, Vzz's sign and axis say little.", "The remaining notes are on the crystal's structure and ground state.", "The crystal's relaxation began in space group P-1 with 12 atoms in the primitive cell, and ended within 0.03 Å of the higher symmetry of space group P2/m."]}, "run_times": {"this_property": ["r²SCAN single point with electric field gradients (12 atoms, 210 k-points): 16 s on 4 vCPUs (Intel Xeon)."]}}